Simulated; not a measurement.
{"material": "amorphous Si₅₅Al₄₅ oxynitride with 38% N", "family": "silicate glasses and oxynitrides", "design": {"base": "Al", "second": "Si", "second_percent": 55, "third": null, "third_percent": 0, "fourth": null, "fourth_percent": 0, "nitrogen": 38}, "nominal_atomic_percent": {"Al": 18.06, "N": 22.75, "O": 37.12, "Si": 22.07}, "method": "One cell of this glass, which learned potentials quenched from the melt and DFT then relaxed. One cell's values scatter about the glass's. Springs kept the hot anions from pairing. So fast a quench leaves more disorder than a real glass has, and the composition may really crystallise or unmix. VASP then calculated the cells in r²SCAN+rVV10 at one k-point, without spin. A cell counts as relaxed if no force is over 0.15 eV/Å. A learned potential proposes how the ions follow a strain or a field, and directions in which it slides are pinned. That can leave one cell's modulus a fifth too high. The moduli are Voigt's averages, an upper bound. Neighbours are counted within 1.32 times the cation's usual distance to its three nearest anions, and their means are over the cations. The mean bond length averages each kind of bond's median. The formation energy is from the elements' crystals and molecules, whose runs had their own cutoff and k-meshes, with no correction. The electrons' responses are plain r²SCAN's. The spectrum is of independent electrons on a finer mesh, with the empty bands raised by HSE06's shift. Tauc's line is fitted where α is 30,000 to 200,000 per cm, and no gap is given where it ends well below the cells' lowest transitions. The index is at 633 nm, from ε∞ in a finite field, with that spectrum's dispersion.", "check_against_measurements": {"summary": "Against measurements on dense films and bulk glasses of oxides and oxynitrides, this method's mean error, and its root-mean-square error in a change, were: density 1% low and 5% (45 cases); Young's modulus 18% low and 21% (29 cases); index 1% high and 3% (34 cases); dielectric constant κ 3% low and 37% (76 cases); Tauc gap 13% low and 23% (31 cases, and 1 with no value). Over amorphous materials of all sorts, they were 1% high and 2% for 50 bond lengths, and 1% high and 13% for 53 coordination numbers. No formation energy or thermal conductivity was compared.", "properties": {"density": {"bar": "met", "least_change_taken_as_resolved": "12%"}, "Young's modulus": {"bar": "missed, with an error in a change of 21% (23% among films), against a bar of 11% and 64% for predicting no change", "least_change_taken_as_resolved": "26%"}, "refractive index": {"bar": "missed, with an error in a change of 4.1% among films, against a bar of 3.5% and 19% for predicting no change", "least_change_taken_as_resolved": "7%"}, "dielectric constant κ": {"bar": "missed, with an error in a change of 37% (45% among films), against a bar of 15% and 90% for predicting no change", "least_change_taken_as_resolved": "57%"}, "Tauc gap": {"bar": "missed, with an error in a change of 23%, against a bar of 9% and 39% for predicting no change", "least_change_taken_as_resolved": "26%"}, "mean bond length": {"bar": "missed, with an error in a change of 2.7% among films, against a bar of 2% and 22% for predicting no change", "least_change_taken_as_resolved": "4%"}, "mean coordination number": {"bar": "missed, with an error in a change of 13% (15% among films), against a bar of 10% and 69% for predicting no change", "least_change_taken_as_resolved": "17%"}}}, "atoms_in_the_cell": {"Al": 18, "N": 22, "O": 36, "Si": 21}, "density_g_per_cm3": 2.947, "youngs_modulus_gpa": 153.49, "mean_coordination": 4.231, "mean_bond_length_angstrom": 1.761, "formation_energy_ev_per_atom": -2.246, "static_dielectric_constant": 8.144, "refractive_index": 1.78, "tauc_gap_ev": 5.471, "bulk_modulus_gpa": 111.077, "shear_modulus_gpa": 60.444, "electronic_dielectric_constant": 3.104, "hse06_gap_between_levels_at_gamma_ev": 4.72, "failures": [], "structure_from_the_learned_potential": {"cubic_cell_side_angstrom": 10.356, "positions_angstrom": {"Al": [[9.786, 8.792, 1.266], [7.372, 7.192, 10.043], [8.303, 4.055, 9.108], [7.538, 0.694, 6.22], [4.867, 5.777, 5.937], [1.035, 3.781, 9.689], [7.524, 7.829, 6.937], [0.188, 4.175, 6.251], [7.804, 4.528, 6.235], [5.174, 8.942, 6.306], [1.229, 1.318, 2.404], [2.039, 6.619, 4.498], [4.116, 7.009, 8.862], [9.238, 0.45, 3.575], [2.611, 8.851, 7.96], [5.867, 9.259, 9.253], [8.978, 3.125, 1.493], [9.589, 6.789, 5.442]], "N": [[6.003, 4.299, 5.908], [6.326, 4.416, 0.953], [7.701, 1.932, 0.833], [0.236, 9.985, 2.555], [8.374, 7.577, 1.182], [7.341, 5.588, 9.144], [9.931, 2.26, 2.862], [1.579, 4.621, 8.085], [2.4, 0.61, 3.658], [9.089, 0.625, 7.185], [9.166, 4.282, 4.987], [3.008, 7.257, 7.21], [6.112, 1.595, 6.785], [0.878, 5.938, 5.823], [6.257, 3.093, 9.235], [4.412, 5.213, 8.948], [8.986, 3.557, 7.523], [9.305, 10.092, 10.211], [2.049, 5.576, 3.005], [0.991, 9.709, 7.841], [0.882, 7.545, 1.211], [5.412, 7.69, 10.17]], "O": [[5.259, 0.463, 3.117], [2.729, 7.941, 9.545], [3.89, 6.339, 4.493], [2.181, 1.81, 1.046], [3.378, 4.877, 6.541], [9.597, 3.7, 10.277], [5.719, 7.24, 6.497], [7.34, 8.34, 8.64], [2.84, 3.139, 9.525], [7.637, 3.466, 2.937], [8.177, 6.256, 6.388], [7.193, 5.963, 3.082], [8.276, 1.565, 4.741], [6.911, 9.381, 6.137], [6.721, 0.525, 9.019], [9.334, 7.288, 3.803], [1.48, 4.897, 0.55], [4.536, 9.202, 7.995], [5.717, 8.328, 2.56], [0.672, 2.486, 6.336], [4.943, 4.403, 3.226], [4.32, 2.183, 4.832], [0.398, 1.79, 8.928], [4.285, 1.067, 9.344], [9.366, 8.31, 6.471], [9.721, 5.366, 2.098], [0.09, 10.171, 5.046], [4.215, 2.816, 7.486], [1.516, 9.941, 0.013], [3.42, 8.783, 1.48], [4.291, 6.301, 1.726], [4.775, 2.269, 1.099], [1.761, 8.286, 4.422], [4.157, 9.851, 5.299], [6.597, 9.935, 0.812], [7.816, 9.945, 3.095]], "Si": [[8.858, 2.987, 4.047], [7.787, 0.47, 0.013], [5.549, 1.752, 8.378], [2.091, 8.503, 0.579], [5.914, 4.802, 9.596], [3.491, 1.979, 0.139], [10.127, 9.749, 6.647], [2.063, 5.9, 7.052], [0.367, 0.116, 9.308], [6.247, 2.756, 0.59], [5.183, 2.814, 6.05], [4.74, 7.802, 1.385], [1.293, 9.697, 3.907], [3.746, 5.523, 3.029], [0.957, 5.862, 1.691], [9.919, 2.083, 7.444], [6.359, 9.812, 2.487], [3.323, 4.083, 8.16], [8.617, 6.587, 2.525], [4.014, 0.682, 4.207], [6.44, 4.629, 2.616]]}}, "structure_relaxed_by_dft": {"cubic_cell_side_angstrom": 10.336, "positions_angstrom": {"Al": [[9.763, 8.782, 1.267], [7.367, 7.184, 10.016], [8.271, 4.026, 9.086], [7.528, 0.686, 6.196], [4.867, 5.764, 5.898], [1.032, 3.734, 9.652], [7.515, 7.817, 6.915], [0.213, 4.167, 6.246], [7.797, 4.512, 6.233], [5.162, 8.921, 6.29], [1.213, 1.338, 2.4], [2.011, 6.609, 4.468], [4.129, 7.008, 8.836], [9.219, 0.472, 3.561], [2.62, 8.845, 7.951], [5.867, 9.254, 9.252], [8.972, 3.195, 1.504], [9.558, 6.738, 5.424]], "N": [[6.004, 4.29, 5.87], [6.314, 4.403, 0.977], [7.708, 1.942, 0.86], [0.235, 9.984, 2.538], [8.351, 7.572, 1.183], [7.329, 5.573, 9.144], [9.911, 2.282, 2.864], [1.567, 4.585, 8.045], [2.391, 0.626, 3.646], [9.073, 0.607, 7.181], [9.169, 4.308, 4.983], [3.002, 7.247, 7.205], [6.109, 1.593, 6.772], [0.881, 5.932, 5.806], [6.258, 3.09, 9.232], [4.4, 5.208, 8.945], [8.956, 3.531, 7.499], [9.298, 10.077, 10.193], [2.012, 5.533, 2.992], [1.005, 9.7, 7.816], [0.872, 7.518, 1.2], [5.412, 7.676, 10.161]], "O": [[5.245, 0.47, 3.122], [2.732, 7.912, 9.53], [3.859, 6.321, 4.475], [2.156, 1.816, 1.033], [3.391, 4.875, 6.537], [9.579, 3.68, 10.236], [5.709, 7.221, 6.474], [7.33, 8.332, 8.617], [2.842, 3.12, 9.494], [7.608, 3.465, 2.964], [8.156, 6.238, 6.395], [7.154, 5.962, 3.089], [8.269, 1.581, 4.748], [6.898, 9.358, 6.109], [6.717, 0.538, 9.011], [9.336, 7.242, 3.782], [1.469, 4.861, 0.532], [4.538, 9.165, 7.989], [5.701, 8.306, 2.573], [0.668, 2.468, 6.299], [4.899, 4.375, 3.221], [4.296, 2.188, 4.829], [0.415, 1.796, 8.9], [4.281, 1.041, 9.325], [9.356, 8.279, 6.449], [9.661, 5.316, 2.052], [0.088, 10.15, 5.029], [4.227, 2.811, 7.479], [1.535, 9.921, 10.335], [3.414, 8.775, 1.483], [4.259, 6.288, 1.726], [4.757, 2.259, 1.096], [1.772, 8.278, 4.379], [4.133, 9.84, 5.306], [6.587, 9.931, 0.823], [7.796, 9.923, 3.128]], "Si": [[8.853, 3.004, 4.053], [7.788, 0.488, 0.026], [5.544, 1.756, 8.365], [2.09, 8.478, 0.577], [5.899, 4.799, 9.603], [3.477, 1.96, 0.133], [10.114, 9.72, 6.627], [2.063, 5.89, 7.035], [0.375, 0.117, 9.284], [6.242, 2.743, 0.612], [5.188, 2.81, 6.03], [4.728, 7.787, 1.388], [1.289, 9.689, 3.884], [3.709, 5.496, 3.017], [0.941, 5.835, 1.664], [9.897, 2.069, 7.416], [6.347, 9.79, 2.497], [3.325, 4.077, 8.143], [8.581, 6.569, 2.512], [3.992, 0.688, 4.205], [6.41, 4.613, 2.641]]}}, "run_times": ["melt and quench on the learned potential PET-MAD-S 1.6 (with VASP's single points, to correct its pressure), 6 runs (97 to 102 atoms): 5,238 to 6,660 s each on 4 vCPUs (AMD EPYC, Intel Xeon).", "r²SCAN+rVV10 relaxation in VASP, 6 runs (97 to 102 atoms): 261 to 416 s each on 16 vCPUs (AMD EPYC, Intel Xeon).", "r²SCAN response to a field in VASP, 4 runs (97 to 102 atoms): 392 to 834 s each on 16 vCPUs (AMD EPYC, Intel Xeon).", "r²SCAN+rVV10 force constants in VASP, 4 runs (97 to 102 atoms): 314 to 1,457 s each on 16 vCPUs (AMD EPYC, Intel Xeon).", "r²SCAN+rVV10 elastic constants in VASP, 6 runs (97 to 102 atoms): 663 to 818 s each on 16 vCPUs (AMD EPYC).", "HSE06 levels in VASP, 4 runs (97 to 102 atoms): 78 to 121 s each on 16 vCPUs (AMD EPYC, Intel Xeon).", "r²SCAN optical spectrum in VASP, 4 runs (97 to 102 atoms): 323 to 601 s each on 16 vCPUs (AMD EPYC, Intel Xeon)."]}